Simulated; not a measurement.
{"formula": "MgAg14Sn", "space_group": "P4/mmm", "property": "Bader charges", "method": {"name": "r²SCAN, with Bader's analysis of the density", "program": "our DFT code", "known_error": "In our tests on over 100 crystals, our DFT code's and VASP's mean charges of an element differed by 0.01 e in the median, and by about 0.3 e at most, in perchlorates, where our DFT code's match a calculation with all the electrons."}, "notes": ["Sites are numbered by element in the order of the structure's list, and are given only where an element's atoms differ by 0.05 e or more.", "A Bader charge is not an oxidation state: in a salt it's usually smaller, and in an alloy it also counts how the atoms share the space.", "Our own script averages the atoms' charges, and gives any maximum of the density on a bond between two like atoms of a non-metal or metalloid to those atoms.", "Electrons between the atoms, as in an electride, count as an atom's unless the density has a maximum there.", "The values leave out spin–orbit coupling.", "The remaining notes are on the crystal's structure and ground state.", "r²SCAN puts grey tin, the reference for Sn, about 0.1 eV per atom too far below white tin, the metal (against the real difference in Mehl et al., arXiv:2010.07168). So a metal's formation energy can be about 0.1 eV too high for each Sn atom, as our fit to measured intermetallics also finds, with a wide scatter. That changes its energy above the hull only where elemental Sn is a competing phase."], "values": {"mean_charges_e": {"Mg": 1.55, "Ag": -0.13, "Sn": 0.33}, "charges_of_unlike_sites_e": {"Ag1": 0.0, "Ag2": -0.03, "Ag3": -0.01, "Ag4": -0.3, "Ag5": -0.15}, "mean_basin_volumes_Å3": {"Mg": 6.4, "Ag": 18.4, "Sn": 19.7}}, "structure": {"cell": {"a": 5.847, "c": 8.281}, "sites": [["Mg", "1a", 0, 0, 0], ["Ag", "1b", 0, 0, 0.5], ["Ag", "1d", 0.5, 0.5, 0.5], ["Ag", "2e", 0, 0.5, 0.5], ["Ag", "2f", 0, 0.5, 0], ["Ag", "8r", 0.2472, 0.2472, 0.2535], ["Sn", "1c", 0.5, 0.5, 0]], "relaxed_in": "r²SCAN", "starting_structure": "a calculated one from the Alexandria database"}, "ground_state": {"method": "r²SCAN", "program": "our DFT code", "energy_above_hull_meV_per_atom": 13, "magnetic_order": "none"}, "run_times": {"this_property": ["Our DFT code, r²SCAN single point with Bader charges (16 atoms, 768 k-points): 21 s on 16 vCPUs (AMD EPYC)."]}}